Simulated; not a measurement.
{"formula": "CsGaUO2(PO4)2", "space_group": "P-1", "property": "effective masses", "method": {"name": "r²SCAN without spin–orbit coupling or phonons, as the bare bands' conductivity masses, averaged over each edge's carriers at 300 K", "program": "The DFT code and BoltzTraP2 26.3.1"}, "notes": ["A carrier's mass is the harmonic mean over directions.", "The distance to the next band is the least at one k-point, among the states within 0.1 eV of the edge.", "A density-of-states mass gives the effective density of states at 300 K, and can lie under the conductivity mass where a band isn't parabolic.", "Values are capped at 50 mₑ. A heavier mass is only rough, and the interpolation's noise can make it far too light.", "In reality an actinide's 5f bands are much changed by spin–orbit coupling and by correlation, which are left out, so the figures for any edge that is made of them are only a rough guide.", "Coordinates of k are in the reciprocal axes of the conventional cell.", "The remaining notes are on the crystal's structure and ground state.", "Where empty 5f levels set the gap, that in r²SCAN can be far narrower than a hybrid functional's, and we haven't tested it against measurement.", "With spin–orbit coupling a gap in r²SCAN is usually too narrow, so it needn't be nearer the real one than the gap without."], "caution": "Some of these results are doubtful; see the notes after them.", "structure": {"cell": {"a": 7.834, "b": 8.564, "c": 9.016, "alpha": 66.18, "beta": 70.22, "gamma": 83.58}, "sites": [["Cs", "2i", 0.1642, 0.1931, 0.4884], ["Ga", "2i", 0.2544, 0.9209, 0.012], ["U", "2i", 0.2848, 0.579, 0.6653], ["P", "2i", 0.027, 0.2356, 0.0566], ["P", "2i", 0.4578, 0.8266, 0.2833], ["O", "2i", 0.055, 0.7301, 0.7803], ["O", "2i", 0.0953, 0.0497, 0.1139], ["O", "2i", 0.1195, 0.7532, 0.027], ["O", "2i", 0.1319, 0.509, 0.5942], ["O", "2i", 0.1818, 0.3615, 0.9279], ["O", "2i", 0.2981, 0.8562, 0.4217], ["O", "2i", 0.3863, 0.0398, 0.7878], ["O", "2i", 0.41, 0.824, 0.1325], ["O", "2i", 0.4443, 0.6538, 0.7253], ["O", "2i", 0.4752, 0.3507, 0.6231]], "relaxed_in": "r²SCAN", "starting_structure": "a measured one from the Crystallography Open Database"}, "values": {"electron_mass_mₑ": "over 50", "electron_masses_by_direction_mₑ": {"at 8° from [10−1]": "over 50", "at 15° from [01−1]": "over 50", "at 15° from [111]": "over 50"}, "electron_density_of_states_mass_mₑ": 28, "effective_density_of_conduction_states_at_300_K_per_cm3": 3.8e+21, "conduction_bottom_at": "zone-boundary point k = (0.5, −0.5, 0)", "distance_to_the_next_conduction_band_eV": 0.09, "hole_mass_mₑ": 13, "hole_masses_by_direction_mₑ": {"at 19° from c": 6.1, "at 17° from a": 18, "at 18° from the normal to the ac plane": "over 50"}, "hole_density_of_states_mass_mₑ": 9.0, "effective_density_of_valence_states_at_300_K_per_cm3": 6.8e+20, "valence_top_at": "zone-boundary point k = (0, 0.5, 0.5)", "distance_to_the_next_valence_band_eV": 0.13}, "ground_state": {"method": "r²SCAN", "program": "dft", "energy_above_hull_meV_per_atom": 0, "magnetic_order": "none"}, "notes_on_the_results": {"notes": ["The conduction band comes within 0.02 eV of its bottom at the zone-boundary point k = (0, 0.5, 0.5) too.", "Electrons, whose edge lies at the zone-boundary point k = (0.5, −0.5, 0): 2900 mₑ at 8° from [10−1], 19000 at 15° from [01−1] and 43000 at 15° from [111], with a harmonic mean of 7100. Their band comes within 0.02 eV of that edge at the zone-boundary point k = (0, 0.5, 0.5), where the gap counts as direct. Their density-of-states mass, with all bands and valleys, is 28.2 mₑ. At the edge's own wavevector, the next band lies 0.09 eV higher. Among the states within 0.1 eV of the edge, that vertical distance is no smaller.", "Holes, whose edge lies at the zone-boundary point k = (0, 0.5, 0.5): 6.09 mₑ at 19° from c, 18.1 at 17° from a and 61 at 18° from the normal to the ac plane, with a harmonic mean of 12.7. Their density-of-states mass, with all bands and valleys, is 9.05 mₑ. At the edge's own wavevector, the next band lies 0.32 eV lower. Among the states within 0.1 eV of the edge, that vertical distance falls to about 0.13 eV."], "on_the_method": {"known_error": "We have no test on bands as narrow as its electrons' and holes', whose masses depend strongly on the functional, and whose real carriers often hop as small polarons."}}, "run_times": {"this_property": ["r²SCAN single point with band energies, 5 runs (30 atoms, 3×3×3 k-mesh): from 14 s (bands at 1 k-point) to 2.6 min (bands at 320 k-points) on 16 vCPUs, summing to 5.9 min.", "BoltzTraP2, band interpolation and Boltzmann transport (30 atoms, 12 bands, 264 irreducible k-points): 4 s on 4 vCPUs (AMD EPYC).", "Together these used 95 vCPU-minutes."]}}